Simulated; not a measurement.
{"material": "amorphous Ge₄₄As₂₄Se₃₂", "nominal_atomic_percent": {"As": 24.0, "Ge": 44.0, "Se": 32.0}, "how_its_cells_were_made": "A learned potential (a NEP) cooled 6 melts of about 100 atoms (starting temperature 1200 K) at 0.7 K/ps, under 0.3 GPa, and another, PET-MAD, annealed them. VASP, in r²SCAN+rVV10 without spin, then relaxed each glass's atoms and volume at 0 K. The melts were cooled under a load, which was chosen to bring six trial glasses near their measured densities. So fast a quench leaves more disorder than a real glass has, and the composition may really crystallise or unmix.", "cell": "Number 5 of 6. One cell's values scatter about the glass's.", "atoms_in_the_cell": {"As": 24, "Ge": 44, "Se": 32}, "structure": {"method": "A learned potential's quench, last relaxed in r²SCAN+rVV10 by our DFT code.", "cubic_cell_side_angstrom": 13.616, "positions_angstrom": {"As": [[4.26, 9.95, 2.97], [2.0, 8.31, 10.88], [10.74, 5.67, 8.24], [3.44, 9.1, 6.93], [3.12, 4.64, 2.8], [5.46, 2.39, 8.12], [7.87, 13.23, 9.89], [6.8, 4.79, 2.55], [12.52, 5.51, 0.42], [4.66, 12.47, 0.53], [12.43, 4.4, 2.61], [3.15, 10.74, 13.05], [6.79, 2.63, 3.72], [1.27, 0.45, 7.6], [8.74, 4.93, 9.54], [5.5, 10.12, 10.23], [7.73, 7.2, 9.46], [13.28, 6.78, 4.31], [10.04, 0.74, 9.6], [4.32, 2.64, 3.94], [8.81, 11.61, 12.46], [7.54, 5.28, 5.89], [3.61, 11.58, 10.79], [6.62, 1.43, 11.05]], "Ge": [[5.4, 6.33, 9.09], [1.03, 3.33, 2.5], [1.64, 3.49, 6.17], [5.77, 4.28, 10.52], [13.01, 7.4, 1.87], [9.68, 11.04, 1.23], [9.32, 5.04, 2.87], [10.99, 8.91, 2.11], [9.39, 0.21, 13.39], [0.42, 9.11, 4.47], [10.57, 8.33, 5.67], [3.95, 8.36, 9.28], [7.5, 7.78, 1.42], [3.41, 0.85, 8.69], [12.56, 0.94, 1.11], [4.79, 13.51, 11.91], [5.25, 5.59, 6.7], [4.17, 3.39, 6.27], [12.53, 5.4, 10.04], [0.4, 11.77, 7.77], [4.57, 11.07, 5.26], [8.91, 10.41, 6.31], [3.69, 7.08, 5.54], [6.6, 3.77, 0.39], [1.85, 9.89, 2.68], [1.07, 9.58, 6.77], [10.94, 12.16, 8.75], [9.57, 4.22, 11.94], [1.27, 12.2, 1.93], [9.67, 2.04, 7.44], [6.74, 0.64, 2.07], [1.37, 5.92, 10.63], [6.65, 0.18, 7.81], [6.6, 11.07, 13.51], [10.02, 5.63, 0.42], [0.22, 3.74, 8.28], [2.73, 0.28, 3.38], [7.9, 12.82, 5.88], [8.17, 2.27, 12.77], [3.74, 3.5, 11.8], [1.85, 5.6, 4.76], [8.37, 7.37, 7.07], [7.72, 3.55, 7.64], [13.37, 8.83, 9.92]], "Se": [[6.82, 9.21, 6.48], [0.83, 1.84, 4.42], [4.8, 7.71, 3.5], [2.52, 4.67, 8.98], [6.54, 5.58, 12.49], [9.58, 0.86, 5.35], [5.79, 9.07, 12.45], [11.68, 0.14, 12.67], [13.03, 8.09, 7.69], [4.51, 2.6, 0.33], [2.41, 12.34, 5.22], [7.45, 10.27, 2.03], [1.06, 1.88, 0.62], [12.62, 12.69, 2.57], [11.74, 7.63, 11.11], [1.11, 12.02, 13.16], [9.27, 13.4, 2.17], [11.88, 10.14, 4.19], [2.09, 4.96, 12.69], [13.52, 1.53, 9.25], [11.81, 3.54, 11.39], [11.07, 2.48, 2.15], [9.26, 7.6, 3.42], [1.39, 8.27, 0.97], [4.69, 12.46, 8.05], [6.1, 13.07, 4.23], [2.85, 1.21, 11.22], [9.3, 10.48, 8.75], [11.96, 12.36, 6.65], [9.44, 7.93, 13.49], [11.31, 3.8, 6.83], [13.02, 11.3, 10.05]]}}, "density": {"method": "The volume that VASP's r²SCAN+rVV10 gave after the learned potential's quench.", "known_error": "It was about 4% under the measured density in 32 chalcogenide glasses and films.", "g_per_cm3": 4.95}, "thermal_conductivity": {"method": "Calculated by the harmonic theory of Allen and Feldman, in r²SCAN+rVV10 without spin, by our plane-wave PAW DFT code. That relaxed the cell's atoms again at its volume, to 0.003 eV/Å, and found its force constants by perturbation theory, at 300 eV and Γ. They were interpolated to 4×4×4 wavevectors. The long-ranged forces of the Born charges are left out in this cell, where the filled and empty levels at that k-point, which may be a defect's, lie within 0.5 eV, and the levels there are smeared by 0.05 eV. A mode's diffusivity sums its couplings to the others by the heat flux, and we gave that sum's delta function a Gaussian's standard deviation of 0.46 meV, which is four spacings of the lower half of the modes. The modes have Bose–Einstein statistics, and the structure is frozen at every temperature. Anharmonicity, the long free paths of sound waves, any electrons' heat and a film's interfaces are left out.", "known_error": "It usually reads low, and it failed its check on changes. For about 35 chalcogenide glasses and films at room temperature, it gave a median of about 0.75 of the measured value, and 0.6 to 1.15 for eight in ten. Most bulk selenides read about 0.7, as did Ge₂Sb₂Te₅, the best-measured film, while one laboratory's films and two Te-rich glasses mostly read high. It followed the changes among bulk Ge–Ga–Se glasses, but among like tellurides it did worse than assuming none. Other temperatures are unchecked, and many such glasses soften or crystallise below 600 K.", "at_300_k_w_per_m_k": 0.229, "along_x_y_and_z_at_300_k_w_per_m_k": [0.244, 0.263, 0.18], "by_temperature_w_per_m_k": {"100 K": 0.2, "150 K": 0.216, "200 K": 0.223, "250 K": 0.227, "300 K": 0.229, "400 K": 0.231, "500 K": 0.232, "600 K": 0.233}}, "run_times": ["r²SCAN+rVV10 relaxation, perturbation theory and Allen–Feldman sums in our DFT code (100 atoms): 799 s on 16 vCPUs (AMD EPYC)."]}